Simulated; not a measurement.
{"formula": "LaCu3Se3", "space_group": "P-31m", "property": "spin–orbit splittings at the band edges", "method": {"name": "r²SCAN with spin–orbit coupling", "program": "dft", "known_error": "In our tests on 11 semiconductors with no atom heavier than tellurium, r²SCAN's split-off energies were typically 5% under the measured ones (in Carrier and Wei, arXiv:cond-mat/0403409), while its gaps are usually too narrow, and its spin splittings have had only one test against measurement (Sakano et al., arXiv:1205.3005)."}, "notes": ["The bands, and so the gap, were made self-consistent with spin–orbit coupling, with no atom moved.", "The crystal has an inversion, which with time reversal keeps every level twofold, so no band's spins are split.", "The remaining notes are on the crystal's structure and ground state.", "r²SCAN puts Cu's and Ag's filled d levels too high, so such a compound's gap is typically 0.6 to 1.1 eV too narrow, and can close."], "values": {"r²SCAN_gap_without_the_coupling_eV": 1.34, "r²SCAN_gap_with_the_coupling_eV": 1.28, "valence_top_at": "Γ", "conduction_bottom_at": "L", "valence_spin_splitting_meV": 0, "valence_spin_splitting_coefficient_α_eV_Å": 0, "conduction_spin_splitting_meV": 0, "conduction_spin_splitting_coefficient_α_eV_Å": 0}, "structure": {"cell": {"a": 7.06, "c": 6.869}, "sites": [["La", "2c", "1/3", "2/3", 0], ["Cu", "6k", 0.3523, 0, 0.3738], ["Se", "6k", 0.321, 0, 0.7369]], "relaxed_in": "r²SCAN", "starting_structure": "a calculated one, made by putting other elements into a structure from the Materials Project or the Crystallography Open Database and relaxing it with the learned potential PET-OMat"}, "ground_state": {"method": "r²SCAN", "program": "dft", "energy_above_hull_meV_per_atom": 36, "magnetic_order": "none"}, "notes_on_the_results": {"notes": ["Without the coupling, the valence edge at Γ has three levels within 237 meV. With it, the second pair of levels there lies 88 meV lower than the first, and the third 304 meV lower. The closest fit to one threefold level has a split-off energy of 119 meV, with the reverse of the coupling's sign in p orbitals. That doesn't count as a value, since unrelated levels can fit an energy so far under their spread by chance.", "Without the coupling, the conduction edge isn't a threefold level that lies clear of the other bands, so it gets no split-off energy."]}, "run_times": {"this_property": ["r²SCAN+SOC single point with band energies (14 atoms, 4×4×4 k-mesh, with a search for the band edges over many further k-points): 17 s on 16 vCPUs (AMD EPYC)."]}}